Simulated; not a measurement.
{"formula": "ZnSc3N2", "space_group": "P6_3/mmc", "property": "Bader charges", "method": {"name": "r²SCAN, with Bader's analysis of the density", "program": "our DFT code", "known_error": "In our tests on over 100 crystals, our DFT code's and VASP's mean charges of an element differed by 0.01 e in the median, and by about 0.3 e at most, in perchlorates, where our DFT code's match a calculation with all the electrons."}, "notes": ["Sites are numbered by element in the order of the structure's list, and are given only where an element's atoms differ by 0.05 e or more.", "A Bader charge is not an oxidation state: in a salt it's usually smaller, and in an alloy it also counts how the atoms share the space.", "Our own script averages the atoms' charges, and gives any maximum of the density on a bond between two like atoms of a non-metal or metalloid to those atoms.", "Electrons between the atoms, as in an electride, count as an atom's unless the density has a maximum there."], "caution": "The crystal's structure or ground state is in some doubt; see the notes after the results.", "structure": {"cell": {"a": 3.192, "c": 19.443}, "sites": [["Zn", "2b", 0, 0, 0.25], ["Sc", "2a", 0, 0, 0], ["Sc", "4f", "1/3", "2/3", 0.1299], ["N", "4f", "1/3", "2/3", 0.5684]], "relaxed_in": "r²SCAN", "starting_structure": "a calculated one from the Open Quantum Materials Database"}, "values": {"mean_charges_e": {"Zn": -1.2, "Sc": 1.69, "N": -1.94}, "charges_of_unlike_sites_e": {"Sc1": 1.81, "Sc2": 1.64}, "mean_basin_volumes_Å3": {"Zn": 26.8, "Sc": 10.1, "N": 14.3}}, "ground_state": {"method": "r²SCAN", "program": "our DFT code", "energy_above_hull_meV_per_atom": 97, "magnetic_order": "ferromagnetic", "kind_of_order_is_decided_in_this_method": false}, "notes_on_the_results": {"notes": ["The remaining notes are on the crystal's structure and ground state.", "DFT often gives a metal weak moments that the real one lacks, so this one's may not be real."]}, "run_times": {"this_property": ["Our DFT code, r²SCAN single point with Bader charges (12 atoms, 768 k-points, spin-polarised): 22 s on 16 vCPUs (AMD EPYC)."]}}